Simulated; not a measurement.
{"series": "The resistance of grain boundaries in Al3Sc (L12): symmetric tilt about [001]", "what_changes": "the tilt angle, which is 0° on (100). A member keeps its usual name, which may be another description of the same boundary.", "about": "These values are gathered from the members' own records, and the series may have further members that aren't given here. A pair of members is compared in the methods that have both. The methods disagree on it if two put it in opposite orders, each by more than any stated margin, and it's otherwise too close to tell if one is within that margin. Signs are counted likewise. A percentage is null where the mean size is within the margin. Agreement between methods doesn't show that they're right.", "quantities": [{"quantity": "the specific resistance at 300 K, in fΩ m²", "methods_and_checks": ["Landauer transmission from plane-wave DFT, in r²SCAN, PBEsol and LAK (the meta-GGA of Lebeda, Aschebrock and Kümmel), across one flat, ordered boundary that r²SCAN relaxed from potentials' proposals. The resistance leaves out the perfect crystals' ballistic one. We found no usable measurement of the resistance of a boundary or fault in such a compound. On elemental metals' clean boundaries this method missed its lab check, as in earlier studies, since real polycrystals resisted up to several times as much."], "members": [{"member": "Σ17 (410)[001] symmetric tilt boundary, at 28.1°", "r²SCAN": 1.89, "PBEsol": 1.84, "LAK": 1.89}, {"member": "Σ5 (310)[001] symmetric tilt boundary, at 36.9°", "r²SCAN": 1.79, "PBEsol": 1.76, "LAK": 1.81}, {"member": "Σ5 (210)[001] symmetric tilt boundary, at 53.1°", "r²SCAN": 1.54, "PBEsol": 1.48, "LAK": 1.57}, {"member": "Σ13 (320)[001] symmetric tilt boundary, at 67.4°", "note": "Few or none of the search's random starts led straight to this form, so a lower one may well exist.", "r²SCAN": 2.37, "PBEsol": 2.27, "LAK": 2.43}], "agreement": {"margin": 0.02, "all methods": {"on_each_member's_sign": {"agree": 4, "disagree": 0}, "on_each_pair's_order": {"agree": 6, "disagree": 0}}, "PBEsol against r²SCAN": {"on_each_member's_sign": {"agree": 4, "disagree": 0}, "on_each_pair's_order": {"agree": 6, "disagree": 0}, "mean_difference": -0.06, "mean_absolute_difference_as_percent_of_the_mean_size": 3.2, "mean_absolute_difference_in_changes_between_members_as_percent_of_their_mean_size": 8.5}, "LAK against r²SCAN": {"on_each_member's_sign": {"agree": 4, "disagree": 0}, "on_each_pair's_order": {"agree": 6, "disagree": 0}, "mean_difference": 0.0275, "mean_absolute_difference_as_percent_of_the_mean_size": 1.4, "mean_absolute_difference_in_changes_between_members_as_percent_of_their_mean_size": 7.3}}}]}